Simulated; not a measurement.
{"formula": "GeS2", "space_group": "Fdd2", "property": "Seebeck coefficient against doping and temperature", "of": {"carriers": "electrons"}, "method": {"name": "Boltzmann equation at a constant relaxation time, on HSE06's bands with spin–orbit coupling, as our own script fitted them to its levels and r²SCAN's", "program": "The DFT code and BoltzTraP2 26.3.1", "known_error": "In our only tests with gaps over 1 eV in r²SCAN, on three oxides and TiCoSb, whose gaps reach 2.2 eV, it fell short of all 14 measured coefficients, typically by a third. Our checks add no k-points between the lines that a note describes, so a value can occasionally be off by several times what they show, above all where many bands cross near an edge, as in a supercell."}, "notes": ["Each mass is that of one parabolic band with as many electrons and the same conductivity or Seebeck coefficient.", "The values without an axis are for grains of all orientations side by side.", "While one sign of carrier conducts, the coefficient depends on how the relaxation time changes with energy, and not on its length. The second set of values has scattering in proportion to the density of states, which in doped crystals missed measurements by more, nearly always falling short, and sometimes had the wrong sign.", "Doping only moves the Fermi level in the static crystal's bands, which is crude at 10²¹ per cm³. Phonon drag and polarons are left out, and whether the crystal can be so doped or so heated isn't calculated.", "The remaining notes are on the crystal's structure and ground state.", "The gap in r²SCAN+rVV10 is typically 20 to 30% too narrow, by our tests."], "caution": "Some of these results are doubtful; see the notes after them.", "values": {"net_doping_per_cm3": [1e+18, 1e+19, 1e+20, 1e+21], "seebeck_coefficient_microvolt_per_K": {"300 K": [-620, -422, -227, -67], "600 K": [-698, -500, -303, -125], "900 K": [-744, -546, -348, -159]}, "seebeck_coefficient_with_scattering_by_density_of_states_microvolt_per_K": {"300 K": [-591, -394, -209, -48], "600 K": [-673, -475, -279, -94], "900 K": [-712, -514, -316, -124]}, "seebeck_coefficient_by_axis_microvolt_per_K": {"a": {"300 K": [-642, -444, -248, -83], "600 K": [-724, -525, -328, -144], "900 K": [-766, -568, -370, -175]}, "b": {"300 K": [-598, -400, -204, -33], "600 K": [-659, -461, -263, -83], "900 K": [-702, -504, -306, -123]}, "c": {"300 K": [-624, -426, -234, -70], "600 K": [-704, -506, -309, -124], "900 K": [-745, -546, -349, -155]}}, "conductivity_over_relaxation_time_1e18_per_ohm_m_s": {"300 K": [0.018, 0.18, 1.7, 14], "600 K": [0.016, 0.16, 1.6, 15], "900 K": [0.015, 0.15, 1.5, 14]}, "conductivity_over_relaxation_time_by_axis_1e18_per_ohm_m_s": {"a": {"300 K": [0.019, 0.19, 1.9, 21], "600 K": [0.02, 0.2, 2.1, 23], "900 K": [0.022, 0.22, 2.2, 23]}, "b": {"300 K": [0.022, 0.22, 2.0, 11], "600 K": [0.015, 0.15, 1.5, 10], "900 K": [0.012, 0.12, 1.2, 9.0]}, "c": {"300 K": [0.013, 0.12, 1.2, 12], "600 K": [0.012, 0.12, 1.2, 12], "900 K": [0.011, 0.11, 1.1, 11]}}, "fermi_level_above_the_conduction_band_bottom_eV": {"300 K": [-0.13, -0.07, 0.0, 0.13], "600 K": [-0.3, -0.18, -0.06, 0.11], "900 K": [-0.5, -0.32, -0.13, 0.09]}, "conductivity_mass_in_electron_masses": {"300 K": [1.6, 1.6, 1.6, 1.9], "600 K": [1.8, 1.8, 1.8, 1.9], "900 K": [1.9, 1.9, 1.9, 2.0]}, "seebeck_mass_in_electron_masses": {"300 K": [2.7, 2.7, 2.6, 2.3], "600 K": [2.4, 2.4, 2.4, 2.4], "900 K": [2.3, 2.3, 2.3, 2.2]}, "highest_power_factor_over_relaxation_time_1e10_W_per_m_K2_s": {"300 K": 9.7, "600 K": 23, "900 K": 36}, "doping_at_that_power_factor_per_cm3": {"300 K": 2e+20, "600 K": 9e+20, "900 K": 1e+21}, "seebeck_coefficient_at_that_power_factor_microvolt_per_K": {"300 K": -168, "600 K": -130, "900 K": -159}, "gap_of_these_bands_eV": 3.52}, "structure": {"cell": {"a": 11.761, "b": 22.524, "c": 6.886}, "sites": [["Ge", "8a", 0, 0, 0], ["Ge", "16b", 0.1242, 0.1124, 0.2664], ["S", "16b", 0.0498, 0.4258, 0.3033], ["S", "16b", 0.0596, 0.3716, 0.8174], ["S", "16b", 0.0908, 0.2712, 0.4115]], "relaxed_in": "r²SCAN+rVV10", "starting_structure": "a calculated one from the Materials Project"}, "ground_state": {"method": "r²SCAN+rVV10", "program": "dft", "energy_above_hull_meV_per_atom": 6, "magnetic_order": "none"}, "notes_on_the_results": {"notes": ["The bands are r²SCAN's, corrected by a fit to HSE06's own levels at 36 k-points. Near the edges the fit misses a point that is left out of it by about 5 meV, on average.", "The bands have a gap of 3.52 eV, against a gap of 2.75 eV in r²SCAN with spin–orbit coupling.", "Within 0.3 eV of their bottom, the conduction bands have minima at a point near k = (0, 0.47, 0.17) (4 valleys), at Γ (one valley, 0.15 eV higher) and at a point near k = (0.32, 0.01, 0.35) (4 valleys, 0.22 eV higher). Here k is in the reciprocal axes of the conventional cell. Valleys with a barrier of under 15 meV between them count as one. Where two bands cross, the interpolation can make the crossing look like a valley.", "The sums count the calculated bands' states within 1.2 eV of the band edges, with BoltzTraP2's limit on the Fermi function's argument (fd._FD_XMAX) set to 60. For the second set, our script finds the mean squared velocity at each energy in bins of 0.005 meV, on up to eight randomly shifted k-meshes.", "BoltzTraP2 interpolated the bands from 806 k-points that symmetry leaves distinct, and misses further points near the edges by about 1 meV. The crystal's lattice planes lie up to 11.3 Å apart, so each k-point near a band edge was put on a line of 16 across the zone, at right angles to those planes. As a check, the sums were repeated with lines of half as many, and with a Fourier series that is smoother from one line to the next, each time with other random shifts. That changes the given tables of Seebeck coefficients and conductivities by 2% or less, with a coefficient's size taken as at least 86 μV/K and at most 500.", "The highest power factor is sought among the dopings of 10¹⁷ to 10²¹ per cm³ that give the coefficient the carriers' own sign, and leave the Fermi level within 0.5 eV of the gap. At 900 K it is still rising at one of those limits.", "The remaining notes are on the crystal's structure and ground state.", "The crystal lies 6 meV per atom above another structure of this formula, a measured one (COD 1528803) in space group I-42d."]}, "run_times": {"this_property": ["r²SCAN single point, 2 runs (18 atoms): 12 s (20 k-points) and 33 s (96 k-points) on 4 vCPUs (AMD EPYC).", "r²SCAN single point with band energies, 2 runs (18 atoms, 20 k-points): 18 s (bands at 55 k-points) and 19 s (bands at 37 k-points) on 16 vCPUs (AMD EPYC).", "r²SCAN single point with band energies (18 atoms, 20 k-points, bands at 20 k-points): 23 s on 4 vCPUs (AMD EPYC).", "r²SCAN+SOC single point with band energies, 14 runs (18 atoms, 20 k-points): from 22 s (bands at 6 k-points) to 4.7 min (bands at 87 k-points) on 16 vCPUs, summing to 33 min.", "Gaussian-process model of a hybrid's correction to the bands, 3 runs: 1 to 3 s each on 4 vCPUs (Intel Xeon), summing to 6 s.", "HSE06+SOC single point with band energies, 4 runs (18 atoms, 15 k-points, light settings): from 2.7 min (bands at 6 k-points) to 4.1 min (bands at 9 k-points) on 32 vCPUs (AMD EPYC), summing to 14 min.", "BoltzTraP2, band interpolation and Boltzmann transport, 3 runs (18 atoms, 36 bands): from 26 s (423 irreducible k-points) to 40 s (806 irreducible k-points) on 4 vCPUs (AMD EPYC), summing to 1.8 min.", "BoltzTraP2, band interpolation and search for valleys (18 atoms, 36 bands, 206 irreducible k-points): 4 s on 4 vCPUs (AMD EPYC).", "Together these used 17 vCPU-hours."]}}